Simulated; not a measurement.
{"molecule": "BMe2(O2CH)", "what": "The cross section and rate for the ionisation of (formato)dimethylborane by electrons, with its polarisability, in the gas", "formula": "C3H7BO2", "ligands": {"Me": "methyl", "O2CH": "formato"}, "about": "Each species is calculated as one molecule in vacuum, in its lowest form found. Molecules are chosen to fill series, and some have never been made.", "series": ["The ions of MMe2(O2CH), in the gas", "The ions of BMe2X, in the gas"], "method": {"structure": "The lowest form found of the neutral, a singlet, from starts that the learned potential OrbMol-v2 proposed. It was relaxed in ωB97X-D3(BJ), in PySCF.", "cross_section": "The binary-encounter-Bethe (BEB) model of Kim and Rudd (Phys. Rev. A 50, 3954), a formula with no fitted constant, on the binding and kinetic energies of Hartree–Fock orbitals from PySCF 2.15.1. Those are in def2-TZVP. The level with the largest share (100%) of the orbital that ωB97X-D3(BJ)'s ion lacks is moved to ωB97M-V's vertical ionisation energy, as is any that lies above that, and the others keep Hartree–Fock's energies, which are often too deep. The rates depend strongly on those levels, so they're rougher than the peak. It's the total over all the ions that a collision gives, but leaves out excitation followed by autoionisation. Orbitals of like energies are listed together.", "on_G₀W₀'s_levels": "The same sum, on ωB97X-D3(BJ)'s orbitals in that basis, with their binding energies from PySCF's G₀W₀ (density-fitted, by analytic continuation), and with no level moved. Each estimates a band of the photoelectron spectrum, without spin–orbit coupling, though beyond about 20 eV a real band often breaks up into satellites. Levels that DFT puts deeper than 40 eV only keep DFT's energies, and are marked so. A level's make-up is Löwdin's, in the free atoms' orbitals.", "dipole_and_polarisability": "ωB97M-V without its VV10 term, in PySCF, with all electrons in x2c-TZVPPall and diffuse functions. The polarisability is the electronic part alone, from the dipole in small static fields."}, "checks_against_measurements": ["On 13 measured peak cross sections of main-group molecules (etchants, CO2 and halides of Si, Ga, Ge and Sn), BEB on Hartree–Fock's levels is off by a mean of 1.54 Å² (20.6%), and it misses the limits that were set beforehand (20% in values, 50% in their differences, and 85% of those with the right sign). Its mean signed error is -9.8%, and its largest is 3.71 Å². Its differences between related molecules are 38% off, and 10 of the 11 that are clearly not zero have the right sign. On those 13, BEB on G₀W₀'s levels is off by 22.7%, and misses the limits too. On 7 more (alcohols, oxides of nitrogen and C2H2), which are too few to judge, the two are off by 12.5% and 20.6%, or 16.1% and 19.5% with a rough value for SiMe4.", "The rates, and the cross sections away from the peak, aren't checked.", "On 240 measured photoelectron bands up to 20 eV, of 50 small closed-shell molecules with no metal (matched in order), G₀W₀ is off by a mean of 0.24 eV (1.6%) and at most 1.0 eV, which passes the limit of 3% that was set beforehand. On 58 measured first bands of closed shells, many with heavy atoms, G₀W₀ is off by a mean of 0.15 eV (1.3%) and at most 0.5 eV, which passes the limit of 3% that was set beforehand. Radicals' aren't checked.", "On 16 measured polarisabilities (of hydrides, halides, three metallocenes and OsO4), ωB97M-V is off by a mean of 0.31 Å³ (3.6%), which passes the limit of 6% that was set beforehand, as do its trends. It had no case like this one, so this counts as unchecked."], "vertical_ionisation_energy_eV": {"ωB97M-V": 11.04, "PBE0-D3(BJ)": 10.83, "r²SCAN-D4": 10.69, "B2GP-PLYP-D3(BJ)": 11.05, "CCSD(T)": 11.2}, "Hartree–Fock_orbitals_[binding_eV,kinetic_eV,electrons]": [[12.1, 34.1, 2, "moved to the ionisation energy"], [12.9, 42.0, 2], [13.4, 55.1, 2], [14.0, 50.7, 2], [14.1, 28.5, 2], [14.4, 34.1, 2], [15.1, 43.1, 2], [15.3, 26.8, 2], [17.2, 41.9, 2], [18.3, 44.6, 2], [19.4, 58.0, 2], [20.7, 61.4, 2], [23.9, 44.8, 2], [24.9, 33.7, 2], [26.2, 34.4, 2], [37.1, 78.2, 2], [41.4, 65.9, 2], [207.7, 296.8, 2], [304.4, 435.8, 4], [310.8, 436.1, 2], [560.6, 794.4, 4]], "BEB_cross_section_Å²": {"12 eV": 0.0962, "15 eV": 0.728, "20 eV": 3.01, "30 eV": 6.88, "50 eV": 10.5, "70 eV": 11.5, "100 eV": 11.6, "200 eV": 9.54, "500 eV": 5.77, "1000 eV": 3.54}, "its_peak": {"eV": 84, "Å²": 11.7}, "BEB_rate_coefficient_for_Maxwellian_electrons_m³_per_s": {"kT = 2 eV": {"value": 1.1e-16, "with_the_methods'_highest_and_lowest_ionisation_energies": [1.1e-16, 1.3e-16]}, "kT = 3 eV": {"value": 1.3e-15, "with_the_methods'_highest_and_lowest_ionisation_energies": [1.2e-15, 1.3e-15]}, "kT = 5 eV": {"value": 1.1e-14, "with_the_methods'_highest_and_lowest_ionisation_energies": [1e-14, 1.1e-14]}, "kT = 10 eV": {"value": 6.6e-14, "with_the_methods'_highest_and_lowest_ionisation_energies": [6.6e-14, 6.7e-14]}}, "on_G₀W₀'s_levels": {"G₀W₀_levels_[binding_eV,kinetic_eV,electrons,make-up]": [[11.4, 34.5, 2, "64% C 2p"], [12.1, 44.1, 2, "42% C 2p, 28% O 2p"], [12.3, 61.7, 2, "87% O 2p"], [12.7, 62.6, 2, "82% O 2p"], [13.6, 30.0, 4, "54% C 2p, 34% H 1s"], [14.1, 34.5, 2, "46% C 2p, 28% H 1s"], [14.5, 27.0, 2, "55% C 2p, 30% H 1s"], [15.9, 42.8, 2, "34% C 2p, 26% O 2p"], [16.7, 44.1, 2, "54% O 2p, 36% C 2p"], [17.6, 57.6, 2, "64% O 2p"], [18.2, 64.7, 2, "63% O 2p, 23% O 2s"], [21.5, 43.3, 2, "29% C 2s, 24% H 1s"], [22.1, 34.5, 2, "49% C 2s, 33% H 1s"], [23.1, 35.2, 2, "44% C 2s, 27% H 1s"], [31.5, 79.7, 2, "69% O 2s, 24% C 2p"], [35.3, 66.1, 2, "50% O 2s, 20% C 2s"], [187.2, 296.3, 2, "99% B 1s", "DFT's"], [280.4, 435.5, 6, "99% C 1s", "DFT's"], [524.2, 793.8, 4, "100% O 1s", "DFT's"]], "BEB_cross_section_Å²": {"12 eV": 0.0568, "15 eV": 1.06, "20 eV": 3.78, "30 eV": 8.12, "50 eV": 12.0, "70 eV": 13.0, "100 eV": 12.9, "200 eV": 10.5, "500 eV": 6.33, "1000 eV": 3.88}, "its_peak": {"eV": 81, "Å²": 13.1}, "BEB_rate_coefficient_for_Maxwellian_electrons_m³_per_s": {"kT = 2 eV": 1.4e-16, "kT = 3 eV": 1.6e-15, "kT = 5 eV": 1.3e-14, "kT = 10 eV": 7.9e-14}, "agreement": "Its first level, at 11.38 eV, is 3% above ωB97M-V's vertical ionisation energy. Its peak is 12% above that on Hartree–Fock's levels, and its rate at kT = 3 eV is 27% above theirs."}, "in_ωB97M-V": {"dipole_moment_D": 1.67, "mean_polarisability_Å³": 8.48}, "atoms_in_ωB97X-D3(BJ)_Å": "B 0.000 0.000 0.000; C -1.408 -0.590 -0.400; H -1.669 -1.439 0.254; H -1.449 -0.943 -1.443; H -2.195 0.171 -0.270; C 0.309 0.569 1.439; H -0.375 1.400 1.679; H 1.341 0.941 1.546; H 0.150 -0.210 2.203; O 0.607 0.970 -1.180; C 1.431 0.026 -1.353; O 1.230 -0.937 -0.558; H 2.229 0.041 -2.111", "run_times": ["ωB97X-D3(BJ) relaxations of a neutral species, with its vibrations, and its single points in four functionals and with spin–orbit coupling, and its ions at that structure, its Hartree–Fock orbitals and its dipole in small fields, in PySCF (13 atoms): 392 s on 4 vCPUs (AMD EPYC).", "ωB97X-D3(BJ) single points of a neutral and its cation, with the neutral's Hartree–Fock orbitals and G0W0 levels, in PySCF (13 atoms): 32 s on 4 vCPUs (Intel Xeon)."]}